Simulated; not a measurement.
{"formula": "Ge7F16", "space_group": "Cc", "property": "surface energy and band edges", "of": {"face": "(1 1 1)", "terminations": ["Ge (out of Ge2F), with F at 0.83 Å, F at 0.92 Å, F at 1.14 Å, GeF at 1.36 Å, GeF at 1.57 Å, F (out of GeF) at 1.70 Å and Ge at 2.04 Å beneath it as cut", "Ge (out of GeF), with F at 1.20 Å, Ge at 1.32 Å, F at 1.61 Å, GeF (out of Ge2F) at 1.75 Å and F at 1.92 Å beneath it as cut"]}, "method": {"name": "r²SCAN+rVV10 on a slab", "program": "dft"}, "notes": ["The cut isn't flat, but goes round some atoms.", "The cut breaks 1.7 Ge–F (2.03 to 2.23 Å) bonds per nm², besides 2.6 Ge–F (2.46 to 2.62 Å) contacts, for the two new faces together.", "The slab's two sides differ, so its energy and stress are their means, and any pair of numbers is in the order of the terminations.", "The slab is bare and stoichiometric. A learned potential (PET-OMat) chose its cut.", "The remaining notes are on the crystal's structure and ground state.", "The gap of a halide in r²SCAN+rVV10 is typically 25 to 35% too narrow, by our tests."], "caution": "Some of these results are doubtful; see the notes after them.", "structure": {"cell": {"a": 17.753, "b": 7.405, "c": 10.041, "beta": 89.93}, "sites": [["Ge", "4a", 0, 0.0583, 0], ["Ge", "4a", 0.0712, 0.4144, 0.6649], ["Ge", "4a", 0.1373, 0.1462, 0.2889], ["Ge", "4a", 0.2181, 0.3239, 0.95], ["Ge", "4a", 0.282, 0.1679, 0.5973], ["Ge", "4a", 0.3529, 0.3911, 0.2349], ["Ge", "4a", 0.4257, 0.0692, 0.8897], ["F", "4a", 0.0624, 0.1428, 0.4365], ["F", "4a", 0.069, 0.3287, 0.2165], ["F", "4a", 0.0784, 0.0234, 0.7126], ["F", "4a", 0.138, 0.4568, 0.9039], ["F", "4a", 0.1598, 0.143, 0.0077], ["F", "4a", 0.2186, 0.4269, 0.1117], ["F", "4a", 0.2189, 0.2257, 0.7831], ["F", "4a", 0.2802, 0.4941, 0.3898], ["F", "4a", 0.3004, 0.1954, 0.9901], ["F", "4a", 0.338, 0.023, 0.7026], ["F", "4a", 0.3481, 0.3659, 0.6574], ["F", "4a", 0.3734, 0.136, 0.4486], ["F", "4a", 0.4312, 0.4956, 0.3457], ["F", "4a", 0.4464, 0.3779, 0.0875], ["F", "4a", 0.4896, 0.1147, 0.292], ["F", "4a", 0.4931, 0.0079, 0.0452]], "relaxed_in": "r²SCAN+rVV10", "starting_structure": "a calculated one from the Materials Project", "slab": {"atoms": 138, "thickness_A": 17.0, "surface_cell": {"a": 9.62, "b": 12.48, "gamma": 76.7}}}, "values": {"mean_surface_energy_J_per_m2": null, "ionisation_energy_eV": null, "electron_affinity_eV": null}, "ground_state": {"method": "r²SCAN+rVV10", "program": "dft", "energy_above_hull_meV_per_atom": 9, "magnetic_order": "none"}, "notes_on_the_results": {"notes": ["As cut, the slab has an electric field inside, from a polar cut or from charge that passes between its sides, and it wasn't relaxed. Another termination of this face needn't have one. Such a field tilts a slab's levels, and makes its energy depend on its thickness. So its figures are unreliable, and none is given as a value."], "on_the_method": {"known_error": "None applies, since it gives no value."}}, "run_times": {"this_property": ["The learned potential PET-OMat, first guess at the structure, which DFT may not use (46 atoms): 18 s on 4 vCPUs (AMD EPYC).", "The learned potential PET-OMat, screening and relaxations of candidate slabs, 6 runs: from 2.1 min (at most 128 atoms, 1 face) to 11 min (at most 200 atoms, 8 faces) on 16 vCPUs, summing to 33 min.", "r²SCAN+rVV10 single point, 31 runs: from 13 s (46 atoms, 3×3×3 k-mesh) to 22 min (138 atoms, 48 k-points, cell with vacuum) on 16 vCPUs, summing to 2.3 h.", "r²SCAN+rVV10 relaxation in a fixed cell, 2 runs (6 k-points, cell with vacuum): 3.0 min (92 atoms, 12 steps) and 9.7 min (138 atoms, 20 steps) on 16 vCPUs (AMD EPYC).", "r²SCAN+rVV10 single point with band energies, 2 runs: 10 s (46 atoms, 12 k-points, bands at 1 k-point) and 5.4 min (138 atoms, 6 k-points, bands at 17 k-points, cell with vacuum) on 16 vCPUs (AMD EPYC).", "HSE06 single point with band energies (46 atoms, 12 k-points, bands at 1 k-point): 43 s on 32 vCPUs (AMD EPYC).", "Together these used 51 vCPU-hours.", "These runs were for 11 cuts of its faces together."]}}